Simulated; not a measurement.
{"formula": "RbCoVSe3", "space_group": "P2_1/m", "property": "altermagnetism and spin splitting", "method": {"name": "r²SCAN", "program": "dft", "known_error": "Its classing of a given order agreed with a second analysis for all 137 antiferromagnets in our tests, so it is as sure as the calculated order and structure."}, "notes": ["In the calculated order, spins are opposed in all of the Co–Co pairs at 2.78 Å and in all of the Co–V pairs at 2.98 Å. The real crystal's pattern can be another.", "The remaining notes are on the crystal's structure and ground state.", "r²SCAN's large moments can open a gap in a chalcogenide or pnictide of Fe, Co or Ni that is really a metal, as FeSe is, though a real gap may also be over twice as wide.", "r²SCAN can choose the wrong magnetic order, or give one to a crystal that really has none."], "values": {"is_altermagnet": false, "largest_spin_moment_within_a_sphere_μB": 2.04}, "structure": {"cell": {"a": 8.806, "b": 3.786, "c": 9.985, "beta": 117.73}, "sites": [["Rb", "2e", 0.0104, 0.25, 0.2507], ["Co", "2e", 0.5348, 0.25, 0.6126], ["V", "2e", 0.4716, 0.25, 0.1603], ["Se", "2e", 0.3455, 0.25, 0.8663], ["Se", "2e", 0.6614, 0.25, 0.4434], ["Se", "2e", 0.7399, 0.25, 0.8647]], "relaxed_in": "r²SCAN", "starting_structure": "a calculated one from the Alexandria database"}, "ground_state": {"method": "r²SCAN", "program": "dft", "energy_above_hull_meV_per_atom": 17, "magnetic_order": "antiferromagnetic"}, "notes_on_the_results": {"notes": ["It isn't an altermagnet, since a translation takes one spin's atoms to the other's, which makes the two spins' bands the same at every k-point. None of the orders that were searched is one."]}}